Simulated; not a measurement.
{"formula": "Mn2GeO4", "space_group": "Pnma", "property": "a calculation that gave no result", "of": {"calculation": "magnetocrystalline anisotropy", "settings": {"functional": "r2SCAN", "self-consistent": false}}, "method": {"name": "magnetocrystalline anisotropy, for the crystal as relaxed in r²SCAN+U (U = 1.7 eV on Mn)", "program": "dft"}, "notes": ["The remaining notes are on the crystal's structure and ground state.", "In our tests on oxides of divalent Mn or Ni, the gap in r²SCAN with a U was mostly too narrow, by up to 1.8 eV.", "r²SCAN+U can choose the wrong magnetic order, or give one to a crystal that really has none."], "structure": {"cell": {"a": 10.704, "b": 6.311, "c": 5.067}, "sites": [["Mn", "4a", 0, 0, 0], ["Mn", "4c", 0.2201, 0.25, 0.489], ["Ge", "4c", 0.4031, 0.25, 0.9341], ["O", "4c", 0.0537, 0.25, 0.7198], ["O", "4c", 0.4064, 0.25, 0.2775], ["O", "8d", 0.1652, 0.5295, 0.2743]], "relaxed_in": "r²SCAN+U (U = 1.7 eV on Mn)", "starting_structure": "a calculated one from the Materials Project"}, "ground_state": {"method": "r²SCAN+U", "program": "dft", "energy_above_hull_meV_per_atom": 0, "magnetic_order": "antiferromagnetic"}, "notes_on_the_results": {"notes": ["The anisotropy is not settled, since the spins' response to spin–orbit coupling comes out unstable. An unstable response may be the method's fault, or the calculated collinear order may be no minimum."]}, "run_times": {"this_calculation": ["r²SCAN single point with force-theorem magnetic anisotropy, stopped by an error, 3 runs (28 atoms, 32 k-points, spin-polarised): 50 to 87 s each on 16 vCPUs (AMD EPYC), summing to 3.2 min."]}}